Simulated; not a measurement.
{"material": "amorphous Si₇₂Ca₁₇Y₁₁ oxynitride with 39% N", "nominal_atomic_percent": {"Ca": 6.84, "N": 23.31, "O": 36.46, "Si": 28.97, "Y": 4.43}, "how_its_cells_were_made": "The learned potential PET-MAD-S 1.6 cooled 6 melts of about 101 atoms (starting temperature 3900 to 4100 K) at 85 to 91 K/ps, with its pressure corrected to DFT's, to 45% of their starting temperature, and then to 300 K in a few ps. VASP, in r²SCAN+rVV10 without spin, then relaxed each glass's atoms and volume at 0 K. Springs kept the hot anions from pairing. So fast a quench leaves more disorder than a real glass has, and the composition may really crystallise or unmix.", "cell": "Number 5 of 6. One cell's values scatter about the glass's.", "atoms_in_the_cell": {"Ca": 7, "N": 23, "O": 36, "Si": 28, "Y": 5}, "structure": {"method": "A learned potential's quench, last relaxed in r²SCAN+rVV10 by our DFT code.", "cubic_cell_side_angstrom": 10.924, "positions_angstrom": {"Ca": [[5.1, 9.26, 5.45], [2.7, 6.55, 9.03], [6.68, 10.2, 1.75], [9.33, 7.72, 3.04], [5.21, 9.51, 9.26], [3.19, 10.61, 2.24], [10.79, 2.12, 5.45]], "N": [[0.7, 4.04, 9.0], [7.41, 2.68, 10.14], [1.95, 2.48, 0.21], [8.6, 0.26, 8.89], [4.69, 1.47, 5.6], [2.69, 2.21, 7.57], [5.87, 3.24, 7.71], [5.39, 6.43, 1.24], [7.6, 4.98, 1.05], [2.63, 0.22, 9.51], [3.05, 4.99, 10.59], [0.31, 10.88, 7.69], [6.66, 10.76, 4.29], [9.93, 8.41, 7.35], [10.15, 3.58, 0.61], [3.01, 6.77, 1.76], [9.0, 10.65, 6.05], [0.02, 1.39, 10.05], [1.63, 8.63, 8.67], [9.69, 5.39, 7.3], [1.0, 4.04, 6.14], [4.42, 2.53, 10.02], [2.87, 10.42, 6.77]], "O": [[4.74, 7.71, 3.59], [10.9, 6.67, 9.36], [7.56, 5.58, 4.6], [6.77, 9.52, 7.4], [5.8, 4.88, 9.73], [9.2, 10.27, 3.29], [1.04, 6.67, 6.97], [10.15, 5.99, 4.92], [3.12, 4.79, 7.7], [4.86, 0.93, 2.73], [4.55, 5.19, 4.38], [6.35, 0.01, 10.45], [1.95, 0.97, 5.01], [4.25, 3.95, 1.54], [4.63, 9.14, 1.31], [6.46, 2.68, 3.94], [4.21, 7.14, 6.0], [7.15, 1.22, 6.87], [4.87, 0.76, 8.14], [1.25, 10.88, 1.08], [10.86, 2.44, 2.99], [9.0, 3.49, 5.34], [8.44, 0.69, 0.77], [8.94, 4.68, 9.54], [9.9, 2.24, 7.65], [3.0, 9.58, 4.18], [0.51, 9.62, 5.32], [6.71, 6.04, 7.6], [4.83, 7.28, 8.98], [7.19, 7.05, 10.11], [8.01, 8.5, 4.79], [7.62, 7.85, 1.63], [1.05, 4.9, 2.38], [0.43, 7.52, 2.43], [2.24, 6.54, 4.19], [9.4, 4.6, 2.95]], "Si": [[7.68, 0.9, 10.27], [0.46, 3.06, 10.39], [3.6, 1.52, 8.9], [3.09, 1.19, 6.22], [5.71, 1.25, 4.06], [5.88, 3.28, 9.44], [1.85, 3.78, 7.57], [0.35, 7.72, 8.1], [10.17, 0.95, 8.59], [6.12, 6.35, 9.11], [3.9, 5.55, 0.96], [10.39, 9.82, 6.59], [1.53, 0.84, 10.69], [8.17, 10.12, 4.58], [8.98, 4.83, 4.49], [4.46, 7.69, 1.96], [3.82, 6.66, 4.51], [5.63, 1.72, 7.01], [0.14, 5.48, 6.24], [7.85, 10.74, 7.38], [2.02, 10.18, 5.26], [7.08, 6.58, 0.79], [1.85, 10.19, 8.2], [10.69, 3.89, 2.26], [10.33, 5.22, 8.85], [1.57, 6.47, 2.67], [3.38, 3.44, 0.14], [8.47, 3.97, 0.04]], "Y": [[8.27, 7.2, 6.5], [8.27, 3.54, 7.42], [10.21, 0.66, 1.88], [6.15, 4.48, 2.93], [4.89, 5.07, 6.58]]}}, "density": {"method": "The volume that VASP's r²SCAN+rVV10 gave after the learned potential's quench.", "known_error": "It was 4% from the measured density (root mean square) in 45 oxide glasses and dense films.", "g_per_cm3": 3.07}, "thermal_conductivity": {"method": "Calculated by the harmonic theory of Allen and Feldman, in r²SCAN+rVV10 without spin, by our plane-wave PAW DFT code. That relaxed the cell's atoms again at its volume, to 0.003 eV/Å, and found its force constants by perturbation theory, at 500 eV and Γ. They were interpolated to 4×4×4 wavevectors, with the long-ranged forces of the Born charges. A mode's diffusivity sums its couplings to the others by the heat flux, and we gave that sum's delta function a Gaussian's standard deviation of 1.5 meV, which is four spacings of the lower half of the modes. The modes have Bose–Einstein statistics, and the structure is frozen at every temperature. Anharmonicity, the long free paths of sound waves, any electrons' heat and a film's interfaces are left out.", "known_error": "It usually reads low, and it failed its check on films. For about 55 bulk oxide glasses at room temperature, it gave a median 0.8 of the measured value, and 0.65 to 1.1 for eight in ten. About a quarter of those were measured as diffusivities, which we multiplied by our own heat capacities. For 19 oxide and nitride films the median was 0.8 too, but that range was 0.5 to 1.6, and it predicted the changes between one laboratory's films no better than assuming none. In–Zn and In–Ga–Zn oxides read 0.45 to 0.75, and no oxide of Hf or Zr could be checked. Other temperatures are nearly unchecked, and the cold values can be much lower still, as Si₃N₄'s was at 100 K.", "at_300_k_w_per_m_k": 0.774, "along_x_y_and_z_at_300_k_w_per_m_k": [0.848, 0.76, 0.715], "by_temperature_w_per_m_k": {"100 K": 0.372, "150 K": 0.525, "200 K": 0.634, "250 K": 0.714, "300 K": 0.774, "400 K": 0.857, "500 K": 0.908, "600 K": 0.941}}, "dielectric_response": {"method": "Perturbation theory in r²SCAN+rVV10 by our DFT code, on a shifted 2×2×2 mesh, with the ions' part from the harmonic modes at Γ. One soft mode can dominate that part in a cell.", "known_error": "These weren't themselves checked against measurements. In 356 oxide cells both constants were a median 2% above those of a method in VASP, whose static constant erred by about 25% against measured oxides. That one was 1.6 to 1.8 times too high for five of nine films with much La or Zr, and only 0.4 to 0.6 of the four highest measured constants, those of Nb₂O₅, SrTa₂O₆, LaLuO₃ and a bismuth borate.", "electronic_dielectric_constant": 3.15, "static_dielectric_constant": 8.73, "mean_born_charges_e": {"Ca": 2.45, "N": -2.25, "O": -1.91, "Si": 3.04, "Y": 3.62}}, "run_times": ["r²SCAN+rVV10 relaxation, perturbation theory with a field and Allen–Feldman sums in our DFT code (99 atoms): 430 s on 16 vCPUs (AMD EPYC)."]}